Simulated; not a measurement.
{"material": "amorphous Si₄O₅N₂", "defect": "C in place of N", "method": "These results are calculated by density functional theory, in the hybrid HSE06 unless a key names another functional. The film is modelled by 6 periodic cells, with no surface, which were chosen from 32 for a low energy, a wide gap and few dangling bonds. First learned NEP potentials quenched them from the melt at about 4 K/ps and a chosen density, with springs against gas molecules, and the learned PET-MAD-S 1.6 annealed those. r²SCAN then aged each by keeping whichever of over 100 local disturbances lowered it, and r²SCAN+rVV10 relaxed it to zero stress. Plain r²SCAN then relaxed its atoms once more. Each site is a random N atom of a cell. The film only relaxes about the defect, and isn't melted or annealed with it, so an impurity that was there during growth may be bonded otherwise. Our plane-wave PAW DFT code relaxed each charge at fixed volume and spin, first in r²SCAN (500 eV) from distorted starts and from the neighbouring charges' structures, and then in HSE06 (450 eV) from the best of those, and at some sites also from the bond that two holes make in the cell with nothing added, at the k-point (¼, ¼, ¼), with Γ too for the band edges. Spin–orbit coupling and zero-point motion are left out. Charged cells have Kumagai and Oba's correction, and vertical levels that of Gake et al., both in our own code, with the film's dielectric constants from perturbation theory in r²SCAN, at Γ in one to three of its cells. A carrier that is trapped away from the defect gets a point charge of its own, even in a neutral cell. Where such a neutral has one pair and no spin, the defect's point charge is shifted by the dipole of the ions' moves. With a distant carrier the correction is rough, and can be off by more than the error stated below.", "known_error": "In our tests, mostly on vacancies, H and main-group guests in oxides and nitrides, a site's thermodynamic level in HSE06 moved by 0.05 eV in VASP at the same structures (root mean square), by 0.2 in a cell four times as large, and by 0.2 with 60% more starts, which moved a mean of six sites by 0.1. Most hardly moved, and a few by 1 eV or more. Those starts moved HSE06's vertical levels by 0.4 eV, and formation energies in both HSE06 and r²SCAN by 0.2, apart from two sites in Si₃N₄. Where we compared them, HSE06's gaps of such cells lay from about 1.5 eV under measured ones (SiO₂ and AlN) to about 1 over (Nb₂O₅), so whether a level near an edge is in a real film's gap isn't settled.", "check_against_measurements": "We found no measured level of an identified defect in an amorphous nitride. In HSE06, eleven vertical levels in amorphous oxides were 0.9 eV from measured absorption, photoemission and detrapping energies (root mean square), which misses our bar of 0.6, though an absorption also has the attraction that these leave out. The error in a change was 1.2 eV, against 2.1 for predicting none. HSE06's thermodynamic levels in two silicate glasses failed against redox potentials in melts: under 80% of pairs were in order, and changes were worse than predicting none. A melt compensates each charge and these cells don't, and the errors follow the defect's charge, by about 1 eV for each unit.", "warnings": ["Some of these results are doubtful; see the notes after them."], "definitions": "A level is the Fermi level at which two relaxed charges are equal in energy, whatever barrier lies between them. A vertical level keeps the atoms of its first charge, and has no attraction between electron and hole. Each method's edges are its own highest filled and lowest empty levels of the same cell with nothing added. They can be tail states, and they and the film's own traps can lie on the miscoordinated atoms that a fast quench leaves. U is the level at which a charge gains an electron less that at which it loses one. It is given only at sites where every carrier is on or beside the defect, so its mean needn't be the difference of the mean levels. A carrier counts as spread if under about half of it lies in a sphere of 15 atoms' volume. So small a cell can't hold a shallow, hydrogen-like state. A state with no unpaired electron is spin-restricted. Each method has its own state of each charge, which is the lowest that it found before any correction, except that one with a spread carrier has to be 0.7 eV lower to count, and one with a carrier trapped elsewhere 0.5 eV. Charges that weren't tried can be lower, as the film itself can trap further carriers. A bond is any contact within 0.45 Å of the covalent radii's sum that no third atom bridges at over 80°. But two cations, or two anions, that have two N or O neighbours in common count as bonded only if they share a filled orbital near the gap. Formation energies have the Fermi level at the method's own valence edge, and exchange atoms with graphite and N₂ molecules. They leave out what the glass itself gained, where undoing the defect shows a gain.", "charges_tried": ["+2", "+1", "0", "−1"], "sites": 6, "levels": [{"charges": "+2/+1", "above_valence_edge_in_hse06_ev": {"mean": 0.13, "standard_deviation": 0.55, "sites": 6}, "below_conduction_edge_in_hse06_ev": {"mean": 5.32, "standard_deviation": 0.35, "sites": 6}, "above_valence_edge_by_site_in_hse06_ev": [0.42, -0.42, -0.54, 0.49, -0.02, 0.85], "above_valence_edge_where_all_carriers_are_on_or_beside_the_defect_in_hse06_ev": {"mean": 0.64, "standard_deviation": 0.3, "sites": 2}, "above_valence_edge_in_r2scan_ev": {"mean": -0.73, "standard_deviation": 0.52, "sites": 6}, "notes_on_hse06": ["At 3 of the 6 sites it lies below the valence edge, so charge +2 is at best metastable.", "At 3 of the 6 sites a carrier lies mainly on the film's atoms beyond the defect's first neighbours at charge +2, in a trap that the film has anyway or that the defect made.", "At 1 of the 6 sites a carrier lies mainly on the film's atoms beyond the defect's first neighbours at charge +1, in a trap that the film has anyway or that the defect made."]}, {"charges": "+1/0", "above_valence_edge_in_hse06_ev": {"mean": 0.53, "standard_deviation": 0.62, "sites": 6}, "below_conduction_edge_in_hse06_ev": {"mean": 4.92, "standard_deviation": 0.6, "sites": 6}, "above_valence_edge_by_site_in_hse06_ev": [0.39, 0.86, 0.4, 0.05, -0.1, 1.6], "above_valence_edge_where_all_carriers_are_on_or_beside_the_defect_in_hse06_ev": {"mean": 0.56, "standard_deviation": 0.69, "sites": 5}, "above_valence_edge_in_r2scan_ev": {"mean": 0.03, "standard_deviation": 0.47, "sites": 6}, "notes_on_hse06": ["At 1 of the 6 sites a carrier lies mainly on the film's atoms beyond the defect's first neighbours at charge +1, in a trap that the film has anyway or that the defect made.", "At 1 of the 6 sites it lies below the valence edge, so charge +1 is at best metastable."]}, {"charges": "0/−1", "above_valence_edge_in_hse06_ev": {"mean": 2.6, "standard_deviation": 0.46, "sites": 6}, "below_conduction_edge_in_hse06_ev": {"mean": 2.86, "standard_deviation": 0.12, "sites": 6}, "above_valence_edge_by_site_in_hse06_ev": [3.15, 2.39, 2.09, 2.86, 2.11, 2.98], "above_valence_edge_in_r2scan_ev": {"mean": 1.99, "standard_deviation": 0.45, "sites": 6}}, {"charges": "+2/0", "above_valence_edge_in_hse06_ev": {"mean": 0.33, "standard_deviation": 0.48, "sites": 6}, "below_conduction_edge_in_hse06_ev": {"mean": 5.12, "standard_deviation": 0.36, "sites": 6}, "above_valence_edge_by_site_in_hse06_ev": [0.4, 0.22, -0.07, 0.27, -0.06, 1.22], "above_valence_edge_where_all_carriers_are_on_or_beside_the_defect_in_hse06_ev": {"mean": 0.52, "standard_deviation": 0.66, "sites": 3}, "above_valence_edge_in_r2scan_ev": {"mean": -0.35, "standard_deviation": 0.46, "sites": 6}, "notes_on_hse06": ["At 3 of the 6 sites a carrier lies mainly on the film's atoms beyond the defect's first neighbours at charge +2, in a trap that the film has anyway or that the defect made.", "At 2 of the 6 sites it lies below the valence edge, so charge +2 is at best metastable."]}], "vertical_levels": [{"from_charge": "+2", "to_charge": "+1", "above_valence_edge_in_hse06_ev": {"mean": 2.58, "standard_deviation": 0.67, "sites": 3}, "below_conduction_edge_in_hse06_ev": {"mean": 2.99, "standard_deviation": 0.27, "sites": 3}, "above_valence_edge_by_site_in_hse06_ev": [2.94, null, 1.8, null, null, 2.98], "notes_on_hse06": ["At 3 of the 6 sites there is no value, as a carrier lay away from the defect, the orbital nearest the gap wasn't the defect's, the changed state wasn't found on it, or a calculation failed. Any mean leaves such sites out."]}, {"from_charge": "+1", "to_charge": "0", "above_valence_edge_in_hse06_ev": {"mean": 4.46, "standard_deviation": 0.57, "sites": 5}, "below_conduction_edge_in_hse06_ev": {"mean": 1.07, "standard_deviation": 0.53, "sites": 5}, "above_valence_edge_by_site_in_hse06_ev": [5.43, 4.35, null, 4.15, 4.44, 3.94], "notes_on_hse06": ["At 1 of the 6 sites there is no value, as a carrier lay away from the defect, the orbital nearest the gap wasn't the defect's, the changed state wasn't found on it, or a calculation failed. Any mean leaves such sites out."]}, {"from_charge": "0", "to_charge": "+1", "above_valence_edge_in_hse06_ev": {"mean": -0.65, "standard_deviation": 0.03, "sites": 3}, "below_conduction_edge_in_hse06_ev": {"mean": 6.22, "standard_deviation": 0.43, "sites": 3}, "above_valence_edge_by_site_in_hse06_ev": [-0.61, null, -0.67, null, null, -0.66], "notes_on_hse06": ["At 3 of the 6 sites it lies within the valence band.", "At 3 of the 6 sites there is no value, as a carrier lay away from the defect, the orbital nearest the gap wasn't the defect's, the changed state wasn't found on it, or a calculation failed. Any mean leaves such sites out."]}, {"from_charge": "0", "to_charge": "−1", "above_valence_edge_in_hse06_ev": {"mean": 3.74, "standard_deviation": 0.45, "sites": 6}, "below_conduction_edge_in_hse06_ev": {"mean": 1.71, "standard_deviation": 0.12, "sites": 6}, "above_valence_edge_by_site_in_hse06_ev": [4.25, 3.51, 3.22, 4.01, 3.33, 4.15]}, {"from_charge": "−1", "to_charge": "0", "above_valence_edge_in_hse06_ev": {"mean": 1.48, "standard_deviation": 0.48, "sites": 6}, "below_conduction_edge_in_hse06_ev": {"mean": 3.98, "standard_deviation": 0.14, "sites": 6}, "above_valence_edge_by_site_in_hse06_ev": [2.08, 1.27, 1.0, 1.74, 0.91, 1.85]}], "u_by_charge_in_hse06_ev": {"+1": {"mean": 0.36, "standard_deviation": 0.56, "sites": 2}, "0": {"mean": 2.14, "standard_deviation": 0.67, "sites": 5}}, "states_in_hse06": [{"charge": "+2", "sites_by_where_its_carriers_lie": {"on or beside the defect": 3, "some trapped elsewhere in the film": 3}, "sites_where_it_is_the_lowest_of_the_charges_tried_somewhere_in_the_gap": 3, "sites_by_unpaired_electrons": {"1": 6}, "sites_by_element_with_most_spin": {"C": 4, "N": 2}, "sites_with_a_new_bond_between_anions": {"C–O": 4, "C–N": 1, "N–N": 1}, "the_guests_spin_and_bonds_are_of": "the 3 of these sites with no carrier elsewhere", "spin_on_the_added_C_where_the_state_has_unpaired_electrons": {"mean": 0.76, "standard_deviation": 0.05, "sites": 3}, "bonds_of_the_added_C": {"Si": {"mean_number": 2.0, "mean_length_angstrom": 1.86}, "O": {"mean_number": 1.0, "mean_length_angstrom": 1.43}}, "formation_energy_in_r2scan_ev": {"mean": 4.44, "standard_deviation": 1.14, "sites": 6}}, {"charge": "+1", "sites_by_where_its_carriers_lie": {"on or beside the defect": 5, "some trapped elsewhere in the film": 1}, "sites_where_it_is_the_lowest_of_the_charges_tried_somewhere_in_the_gap": 3, "sites_by_unpaired_electrons": {"0": 4, "2": 2}, "sites_by_element_with_most_spin": {"N": 1, "C": 1}, "sites_with_a_new_bond_between_anions": {"C–O": 2, "C–N": 1}, "the_guests_spin_and_bonds_are_of": "the 5 of these sites with no carrier elsewhere", "spin_on_the_added_C_where_the_state_has_unpaired_electrons": {"mean": 1.66, "sites": 1}, "bonds_of_the_added_C": {"Si": {"mean_number": 2.8, "mean_length_angstrom": 1.87}, "O": {"mean_number": 0.6, "mean_length_angstrom": 1.7}, "N": {"mean_number": 0.2, "mean_length_angstrom": 1.67}}, "formation_energy_in_r2scan_ev": {"mean": 3.71, "standard_deviation": 0.71, "sites": 6}}, {"charge": "0", "sites_by_where_its_carriers_lie": {"on or beside the defect": 6}, "sites_where_it_is_the_lowest_of_the_charges_tried_somewhere_in_the_gap": 6, "sites_by_unpaired_electrons": {"1": 6}, "sites_by_element_with_most_spin": {"C": 6}, "spin_on_the_added_C_where_the_state_has_unpaired_electrons": {"mean": 0.79, "standard_deviation": 0.04, "sites": 6}, "bonds_of_the_added_C": {"Si": {"mean_number": 3.0, "mean_length_angstrom": 1.82}}, "formation_energy_in_r2scan_ev": {"mean": 3.74, "standard_deviation": 0.46, "sites": 6}}, {"charge": "−1", "sites_where_it_is_the_lowest_of_the_charges_tried_somewhere_in_the_gap": 6, "sites_by_unpaired_electrons": {"0": 6}, "bonds_of_the_added_C": {"Si": {"mean_number": 3.0, "mean_length_angstrom": 1.76}}, "formation_energy_in_r2scan_ev": {"mean": 5.73, "standard_deviation": 0.43, "sites": 6}}], "film": {"cells": 6, "atoms_in_a_cell": {"N": 20, "O": 50, "Si": 40}, "atoms_of_all_its_cells_by_number_of_bonds_in_r2scan": {"N": {"2": 3, "3": 117}, "O": {"2": 298, "3": 2}, "Si": {"3": 1, "4": 239}}, "density_in_r2scan_rvv10_g_per_cm3": 2.5, "static_dielectric_constant_in_r2scan": 4.69, "electronic_dielectric_constant_in_r2scan": 2.55, "gap_in_hse06_ev": 5.45, "gap_in_r2scan_ev": 4.48, "cells_found_to_trap_one_hole_stably_with_nothing_added_in_hse06": "6 of 6", "level_of_that_hole_above_valence_edge_in_hse06_ev": {"mean": 0.21, "standard_deviation": 0.18, "sites": 6}, "cells_found_to_trap_one_electron_stably_with_nothing_added_in_hse06": "6 of 6", "level_of_that_electron_above_valence_edge_in_hse06_ev": {"mean": 4.62, "standard_deviation": 0.86, "sites": 6}}, "notes_on_the_results": {"warnings": ["HSE06 often shares a hole between two O in silica, as at five of our six sites of Al there, where spin resonance finds it on one.", "In Si₃N₄, in both HSE06 and r²SCAN, a longer search lowered a few sites of defects in place of N by 2 eV or more, as the network rebonded about them, so these formation energies are the least settled."]}, "run_times": ["a batch of r²SCAN relaxations in our DFT code, 88 runs (110 atoms): 12 to 1,132 s each on 16 vCPUs (AMD EPYC).", "a batch of r²SCAN single points in our DFT code, 6 runs (110 atoms): 8 to 16 s each on 16 vCPUs (AMD EPYC).", "a batch of HSE06 relaxations in our DFT code, 45 runs (2 to 110 atoms): 13 to 1,064 s each on 16 vCPUs (AMD EPYC).", "a batch of HSE06 single points in our DFT code, 12 runs (110 atoms): 26 to 5,465 s each on 16 vCPUs (AMD EPYC).", "a further HSE06 relaxation in our DFT code (110 atoms): 418 s on 16 vCPUs (Intel Xeon).", "a further HSE06 relaxation in our DFT code, 2 runs (110 atoms): 352 to 1,133 s each on 8 vCPUs (Intel Xeon).", "a further r²SCAN relaxation in our DFT code, 2 runs (110 atoms): 36 to 47 s each on 16 vCPUs (Intel Xeon).", "a further r²SCAN relaxation in our DFT code, 4 runs (110 atoms): 39 to 168 s each on 8 vCPUs (Intel Xeon)."]}